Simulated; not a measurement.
{"step": "Cu(acac)2* + H* → Cu(acac)* + Hacac*", "abbreviations": {"Hacac": "acetylacetone (enol), C5H8O2", "acac": "acetylacetonate, C5H7O2"}, "face": "θ-CuAl₂(001)", "about": "Part of a network of reactions for the thermal atomic layer deposition of CuAl2 on itself. The slab was cut from the crystal at rev-vdW-DF2's lattice (a = 6.044, c = 4.870 Å), and is 7.1 Å thick, with its lowest 55% of atoms held and Al outermost. In rev-vdW-DF2 it had the lowest surface energy of 29 endings of 9 low-index faces that aren't polar, each in its smallest cell, at chemical potentials midway between those of the film's equilibria with its two neighbouring solids. In rev-vdW-DF2's tests of this slab with Cl, CO and an adatom, a finer k-mesh than the energies' moved an energy of adsorption by up to 0.07 eV (5.8%), a wider cell (where the site was the same) by 0.02 eV (1.8%), and more held layers by 0.10 eV (8.0%), where the percentages are of those energies' mean size. The film is taken to be this form of the crystal, though it may grow in another, or be amorphous.", "method": "Plane-wave PAW DFT in our DFT code. rev-vdW-DF2 made the structures and vibrations, from starts that learned potentials proposed, and r²SCAN+rVV10, optB88-vdW and RPBE are single points on those structures. optB88-vdW is close kin to rev-vdW-DF2, so their agreement shows little, and RPBE has no dispersion, so it binds large fragments too weakly. A star marks what is adsorbed. Each fragment is alone in its cell on a clean face, where a film that grows is crowded and rough. Energies are electronic, with no zero-point energy unless they say so. The slab is Al80Cu30, with its lowest 60 atoms held, in a cell of 1.83 nm² by 25 Å, with a dipole correction. Its k-mesh is 2×2 shifted for structures and 3×3 for energies, which are extrapolated from a Gaussian smearing of 0.2 eV. Each energy had a search for lower electronic states. rev-vdW-DF2's also tested for a magnet, and the other methods have spin only where it found one. Wavenumbers are with the slab held still, so by the reduced mass the stretch of a bond to one of its atoms is too low, by up to about half where that atom is much the lighter. Reactants and products are each at their lowest found, and apart, from runs that aren't among those timed here. For a metal complex that any cycle doses, a whole silane, H2, O2, O3 and N2O, that is only among the forms in which it lands from the gas. Atoms count as bonded within 1.22 times the sum of their covalent radii plus 0.1 Å, and hollows of different stacking aren't told apart.", "search": "The learned potential PET-MAD began 32 scans, and refined the lowest, which it also tried at 24 other places. Another learned potential climbed from 32 copies of the lowest tops. A second search began from a low pose of Cu(acac)2* that DFT had relaxed. DFT tried 2 of the lowest paths, and a lower one may exist. Moves between sites and conformers are taken to be faster than the step. One calculator jumped between all these structures, which is the likely cause of any warning on its trajectory's energy.", "known_errors": ["Against 15 barriers of small molecules on Ru, Rh, Ir and NiAl, derived from measurements (three are those of functionals that match molecular beams, one of them RPBE), the mean absolute error was 0.41 eV (46% of the mean size) in rev-vdW-DF2, 0.50 (55%) in r²SCAN+rVV10, 0.35 (39%) in optB88-vdW and 0.16 (18%) in RPBE. On average rev-vdW-DF2 put the 7 from the gas 0.56 eV (77%) too low, the 5 splittings on the surface 0.29 eV (31%) too low and the 3 recombinations 0.28 eV (22%) too high. In rev-vdW-DF2, 29 differences between them of over 0.2 eV (0.87 on average) were 58% off, and 86% had the right sign. So rev-vdW-DF2 missed our pass mark (0.2 eV and 25%, with differences under 50% off and 85% right in sign). RPBE met it. Trends between faces are barely tested. No measured case had a halogen, a precursor or a large ligand, or was on Mo or a silicide.", "In all 26 whole reactions that were checked against tabulated enthalpies (of metal halides, carbonyls and RuO₄), all four methods put the way from the gaseous precursor to the film too far uphill, by a mean 1.6 to 1.9 eV a molecule (47% to 57% of the mean size). Their spread doesn't show this error, and how it's shared among the steps is unknown.", "A random 162 steps were searched again on PET-MAD alone, about three times as hard and from another seed. In rev-vdW-DF2 its top was over 0.1 eV lower (about 14% of a typical barrier) in 24, and that much higher in 11. Only 10 of the lower ones were converged saddles that lead to the products, and those were at most 0.5 eV lower.", "As a test of the program alone, VASP made r²SCAN+rVV10 single points on the same structures for 1099 steps of smaller fragments without spin. Its barriers differed from our DFT code's by a mean 0.004 eV (0.6% of their mean size), and by at most 0.03."], "outcome": "The top is a saddle that was converged on DFT's forces, with a negative curvature along its mode. DFT relaxations from its two sides gave the structures before and after it. Those could stop at 0.05 eV/Å, so either may be a shelf and no true minimum.", "reaction_energy_eV": {"rev-vdW-DF2": -0.66, "r²SCAN+rVV10": -0.49, "optB88-vdW": -0.62, "RPBE": -0.62, "range": "0.17 eV, 28% of their mean size (0.17 eV without RPBE)", "signs": "agree"}, "in_rev-vdW-DF2": {"apart": {"Cu(acac)2*": "Cu to 4 Al and 1 Cu; O to 1 Al (×3); C to 1 Al; O to 2 Al", "H*": "H to 1 Al", "Cu(acac)*": "Cu to 3 Al; O to 1 Al; C to 1 Al; O to 2 Al", "Hacac*": "O to 1 Al (×2); C to 1 Al"}, "along_the_path": {"before": {"eV_against_the_top_on_the_structures_mesh": -1.55, "parting_Cu1–O29_Å": 2.15, "forming_O29–H30_Å": 2.37, "bonded": "Cu to 4 Al and 1 Cu; O to 1 Al (×3); O to 2 Al; H to 2 Al"}, "top": {"eV_against_the_top_on_the_structures_mesh": 0.0, "parting_Cu1–O29_Å": 2.54, "forming_O29–H30_Å": 1.21, "bonded": "Cu to 4 Al and 1 Cu; O to 1 Al (×3); O to 2 Al; H to 1 Al"}, "after": {"eV_against_the_top_on_the_structures_mesh": -0.27, "parting_Cu1–O29_Å": 2.56, "forming_O29–H30_Å": 0.99, "bonded": "Cu to 4 Al and 1 Cu; O to 1 Al (×3); O to 2 Al"}}, "at_the_top": {"bonds_to_the_slab_Å": {"Cu1–Cu(s)": [2.37], "Cu1–Al(s)": [2.44, 2.57, 2.72, 2.77], "O7–Al(s)": [1.86], "O15–Al(s)": [1.87], "O21–Al(s)": [1.87, 1.99], "O29–Al(s)": [2.0], "H30–Al(s)": [2.02]}, "own_bonds_Å": {"C2–C6": 1.49, "Cu1–O7": 2.21, "C6–O7": 1.32, "C6–C8": 1.39, "C8–C10": 1.41, "C10–C11": 1.49, "Cu1–O15": 2.19, "C10–O15": 1.32, "C16–C20": 1.49, "C20–O21": 1.4, "C20–C22": 1.39, "C22–C24": 1.39, "C24–C25": 1.49, "C24–O29": 1.38, "O29–H30": 1.21}, "bader_charge_e": -3.01, "bader_charges_e": {"Cu1": -0.19, "C2": 0.02, "C6": 0.63, "O7": -1.34, "C8": -0.03, "C10": 0.63, "C11": 0.01, "O15": -1.34, "C16": 0.03, "C20": 0.43, "O21": -1.49, "C22": -0.0, "C24": 0.46, "C25": 0.04, "O29": -1.22}, "work_function_eV": {"clean": 4.06, "with_it": 3.29}, "d_band_centre_of_the_bonded_atoms_when_clean_eV": -3.83, "moment_of_the_cell_μB": 0.87, "largest_move_of_a_slab_atom_Å": 0.47, "wavenumbers_cm-1": "1325i 51 64 65 67 74 89 91 110 117 130 132 137 147 150 153 176 177 187 196 208 213 225 245 295 297 348 366 374 399 408 465 477 482 490 575 594 613 770 794 806 834 851 902 920 966 979 987 993 995 1000 1005 1011 1098 1151 1189 1243 1273 1307 1322 1340 1343 1345 1353 1354 1365 1403 1405 1406 1409 1419 1422 1442 1444 1514 1515 2872 2878 2902 2903 2907 2924 2944 2960 3021 3029 3035 3038 3055 3088", "structure_Å": "Cu1 0.00 0.00 1.39; C2 -3.48 0.78 3.85; H3 -3.86 0.34 4.78; H4 -4.34 1.08 3.21; H5 -2.94 1.71 4.08; C6 -2.60 -0.15 3.09; O7 -2.11 0.34 1.96; C8 -2.39 -1.47 3.48; H9 -2.96 -1.83 4.34; C10 -1.49 -2.39 2.90; C11 -1.42 -3.81 3.37; H12 -0.47 -3.96 3.92; H13 -1.38 -4.49 2.50; H14 -2.26 -4.08 4.01; O15 -0.55 -2.01 2.06; C16 4.19 1.48 3.13; H17 4.23 0.38 3.14; H18 4.32 1.84 4.16; H19 5.05 1.82 2.52; C20 2.90 1.96 2.55; O21 2.69 1.58 1.23; C22 1.98 2.74 3.25; H23 2.37 3.14 4.19; C24 0.66 3.09 2.99; C25 -0.12 4.05 3.81; H26 0.48 4.44 4.64; H27 -1.03 3.58 4.22; H28 -0.46 4.90 3.20; O29 -0.07 2.47 2.00; H30 -1.11 2.95 1.61; Cu(s) -0.05 0.10 -0.98; Al(s) 2.19 -0.12 0.32; Al(s) -0.02 -2.32 0.29; Al(s) -0.02 2.40 0.00; Al(s) -2.42 0.03 0.15; Al(s) 3.11 2.79 -0.14"}}, "notes": ["Whatever has over nine atoms other than H is in a wider cell than the rest. Each energy is taken against its own cell's clean slab."], "doubts": ["Some of these results are doubtful; see the notes after them."], "notes_on_the_results": {"doubts": ["Cu(acac)2* moves an atom of the slab by 0.89 Å, so it doesn't simply lie on the face as that was cut.", "Cu(acac)* moves distant atoms of the slab by up to 0.51 Å, so its energy may include a change of the face itself."]}, "run_times": ["a search for a fragment's poses with the learned potential PET-MAD (139 atoms): 1,261 s on 16 vCPUs (AMD EPYC).", "a search for a step's saddles with the learned potential PET-MAD, 2 runs (140 atoms): 2,682 to 6,450 s each on 16 vCPUs (AMD EPYC).", "rev-vdW-DF2 search for a saddle and its ends in our DFT code, with the learned potential PET-MAD choosing the steps, 5 runs (140 atoms): 608 to 10,776 s each on 16 vCPUs (AMD EPYC, Intel Xeon).", "rev-vdW-DF2 relaxation of a slab in our DFT code (110 atoms): 31 s on 16 vCPUs (AMD EPYC).", "rev-vdW-DF2 single point on a slab in our DFT code, with a search for lower electronic states, 2 runs (110 atoms): 31 to 241 s each on 16 vCPUs (AMD EPYC).", "r²SCAN+rVV10 single point on a slab in our DFT code, with a search for lower electronic states (110 atoms): 165 s on 16 vCPUs (AMD EPYC).", "optB88-vdW single point on a slab in our DFT code, with a search for lower electronic states (110 atoms): 66 s on 16 vCPUs (AMD EPYC).", "RPBE single point on a slab in our DFT code, with a search for lower electronic states (110 atoms): 41 s on 16 vCPUs (AMD EPYC).", "searches for saddles and their ends with a learned potential, and not DFT (140 atoms): 37 s on one shared H100.", "rev-vdW-DF2 relaxation of a held top in our DFT code, with the learned potential PET-MAD choosing the steps (140 atoms): 124 s on 16 vCPUs (AMD EPYC).", "rev-vdW-DF2 single point on a slab in our DFT code, with a search for lower electronic states (140 atoms): 318 s on 32 vCPUs (AMD EPYC).", "r²SCAN+rVV10 single point on a slab in our DFT code, with a search for lower electronic states (140 atoms): 344 s on 32 vCPUs (AMD EPYC).", "optB88-vdW single point on a slab in our DFT code, with a search for lower electronic states (140 atoms): 247 s on 32 vCPUs (AMD EPYC).", "RPBE single point on a slab in our DFT code, with a search for lower electronic states (140 atoms): 187 s on 32 vCPUs (AMD EPYC).", "rev-vdW-DF2 force constants of an adsorbate by finite differences in our DFT code, 5 runs (140 atoms): 1,823 to 2,489 s each on 16 vCPUs (AMD EPYC)."]}